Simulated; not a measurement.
{"formula": "FrCa2Ta3O10", "space_group": "P4/mmm", "property": "electric field gradients and quadrupole couplings", "method": {"name": "r²SCAN", "program": "dft", "known_error": "In our tests on 74 crystals, 83 quadrupole couplings of various elements lay typically 10% from the measured ones, and within 25% four times in five, though small ones can be far off."}, "notes": ["The gradients are for atoms at rest. Vzz is the tensor's principal value of largest size. A coupling is the size of eQVzz/h, for the isotope's tabulated quadrupole moment Q (Stone, IAEA, INDC(NDS)-0833, 2021). A site's number counts its element's sites in the structure's order.", "Spin–orbit coupling is left out, which can move the gradients at and beside Ta. In our tests it moved some heavy elements' by next to nothing, and Bi's in Bi₂Se₃ by over half.", "We haven't compared a gradient at Fr with measurement, so the known error doesn't cover it.", "The remaining notes are on the crystal's structure and ground state.", "Nearly all the compounds of Fr from which the hull is built are copies of like elements' compounds, so a missing competing phase is likelier than usual.", "The gap in r²SCAN is typically 20 to 30% too narrow, by our tests."], "caution": "Some of these results are doubtful; see the notes after them.", "structure": {"cell": {"a": 3.917, "c": 15.427}, "sites": [["Fr", "1a", 0, 0, 0], ["Ca", "2g", 0, 0, 0.3532], ["Ta", "1d", 0.5, 0.5, 0.5], ["Ta", "2h", 0.5, 0.5, 0.226], ["O", "2e", 0, 0.5, 0.5], ["O", "2h", 0.5, 0.5, 0.1107], ["O", "2h", 0.5, 0.5, 0.3737], ["O", "4i", 0, 0.5, 0.2531]], "relaxed_in": "r²SCAN", "starting_structure": "a guess, made by putting other elements into another crystal's structure, with its cell estimated from like compounds, by learned potentials and a fit to DFT's volumes"}, "values": {"sites": {"Fr": {"Vzz_1e21_V_per_m2": 3.65, "asymmetry": 0.0}, "Ca": {"Vzz_1e21_V_per_m2": 1.05, "asymmetry": 0.0, "isotope": "43Ca", "quadrupole_coupling_size_MHz": 1.04, "highest_NQR_line_MHz": 0.223}, "Ta1": {"Vzz_1e21_V_per_m2": -13.2, "asymmetry": 0.0, "isotope": "181Ta", "quadrupole_coupling_size_MHz": 1012, "highest_NQR_line_MHz": 217}, "Ta2": {"Vzz_1e21_V_per_m2": -10.3, "asymmetry": 0.0, "isotope": "181Ta", "quadrupole_coupling_size_MHz": 788, "highest_NQR_line_MHz": 169}, "O1": {"Vzz_1e21_V_per_m2": -1.11, "asymmetry": 0.07, "Vzz_axis": "along c", "isotope": "17O", "quadrupole_coupling_size_MHz": 0.687, "highest_NQR_line_MHz": 0.206}, "O2": {"Vzz_1e21_V_per_m2": -4.18, "asymmetry": 0.0, "Vzz_axis": "along c (towards a neighbouring Ta)", "isotope": "17O", "quadrupole_coupling_size_MHz": 2.59, "highest_NQR_line_MHz": 0.776}, "O3": {"Vzz_1e21_V_per_m2": -0.41, "asymmetry": 0.0, "Vzz_axis": "along c (towards a neighbouring Ta)", "isotope": "17O", "quadrupole_coupling_size_MHz": 0.254, "highest_NQR_line_MHz": 0.076}, "O4": {"Vzz_1e21_V_per_m2": -3.17, "asymmetry": 0.95, "Vzz_axis": "along c", "isotope": "17O", "quadrupole_coupling_size_MHz": 1.96, "highest_NQR_line_MHz": 0.524}}}, "ground_state": {"method": "r²SCAN", "program": "dft", "energy_above_hull_meV_per_atom": 31, "magnetic_order": "none"}, "notes_on_the_results": {"notes": ["By Löwdin's projections, O1's p orbital along the axis of Vzz holds 1.70 electrons, and the two across it 1.66 each on average; O2's p orbital along the axis of Vzz holds 1.67 electrons, and the two across it 1.62 each on average; O4's p orbital along the axis of Vzz holds 1.73 electrons, and the two across it 1.64 each on average. These counts move charge from anions to cations, so they compare only between sites with like neighbours, and to about 0.03 electron. In our tests an imbalance of under 0.2 electron followed the gradient poorly.", "Where the asymmetry is near 1, Vzz's sign and axis say little."]}, "run_times": {"this_property": ["r²SCAN single point with electric field gradients (16 atoms, 196 k-points): 33 s on 4 vCPUs (Intel Xeon).", "r²SCAN single point (16 atoms, 196 k-points): 50 s on 4 vCPUs (Intel Xeon).", "Together these used 5.5 vCPU-minutes."]}}